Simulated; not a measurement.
{"step": "CH3CHCH2* → CH3CCH2* + H*", "face": "Ti₅Si₃(0001)", "about": "Part of a network of reactions for the thermal atomic layer deposition of Ti5Si3 on itself. The slab was cut from the crystal at rev-vdW-DF2's lattice (a = 7.444, c = 5.105 Å), and is 7.7 Å thick, with its lowest 53% of atoms held and Si and Ti outermost. In rev-vdW-DF2 it had the lowest surface energy of 13 endings of 3 low-index faces that aren't polar, each in its smallest cell, at chemical potentials midway between those of the film's equilibria with its two neighbouring solids. It's a magnet in rev-vdW-DF2, with up to 0.3 μB on an atom, and the learned potentials that proposed its structures take no spin. In rev-vdW-DF2's tests of this slab with Cl, CO and an adatom, a finer k-mesh than the energies' moved an energy of adsorption by up to 0.005 eV (0.2%), and more held layers by 0.08 eV (3.8%), where the percentages are of those energies' mean size. The moments lie in the slab's held underside, and the calculated crystal has none. They vary by a few μB a cell with the method and the k-mesh, at little cost in energy. r²SCAN+rVV10 would make the clean slab a stronger magnet, and 10 meV an atom lower than without spin, but that state isn't used.", "method": "Plane-wave PAW DFT in our DFT code. rev-vdW-DF2 made the structures and vibrations, from starts that learned potentials proposed, and r²SCAN+rVV10, optB88-vdW and RPBE are single points on those structures. optB88-vdW is close kin to rev-vdW-DF2, so their agreement shows little, and RPBE has no dispersion, so it binds large fragments too weakly. A star marks what is adsorbed. Each fragment is alone in its cell on a clean face, where a film that grows is crowded and rough. Energies are electronic, with no zero-point energy unless they say so. The slab is Ti54Si36, with its lowest 48 atoms held, in a cell of 1.44 nm² by 25 Å, with a dipole correction. Its k-mesh is 2×2 shifted for structures and 3×3 shifted for energies, which are extrapolated from a Gaussian smearing of 0.2 eV. Each energy had a search for lower electronic states. rev-vdW-DF2's also tested for a magnet, and the other methods have spin only where it found one. Wavenumbers are with the slab held still, so by the reduced mass the stretch of a bond to one of its atoms is too low, by up to about half where that atom is much the lighter. Reactants and products are each at their lowest found, and apart, from runs that aren't among those timed here. Free molecules and solids were relaxed in rev-vdW-DF2 too, in cells and meshes of their own, and each method has one cutoff for them and the slab. Atoms count as bonded within 1.22 times the sum of their covalent radii plus 0.1 Å, and hollows of different stacking aren't told apart.", "search": "The learned potential PET-MAD began 18 scans and 40 guesses with the bonds half made, and refined the lowest, which it also tried at 24 other places. Another learned potential climbed from 32 copies of the lowest tops. DFT tried 1 of the lowest paths, and a lower one may exist. Moves between sites and conformers are taken to be faster than the step. One calculator jumped between all these structures, which is the likely cause of any warning on its trajectory's energy.", "known_errors": ["Against 15 barriers of small molecules on Ru, Rh, Ir and NiAl, derived from measurements (three are those of functionals that match molecular beams, one of them RPBE), the mean absolute error was 0.41 eV (46% of the mean size) in rev-vdW-DF2, 0.50 (55%) in r²SCAN+rVV10, 0.35 (39%) in optB88-vdW and 0.16 (18%) in RPBE. On average rev-vdW-DF2 put the 7 from the gas 0.56 eV (77%) too low, the 5 splittings on the surface 0.29 eV (31%) too low and the 3 recombinations 0.28 eV (22%) too high. In rev-vdW-DF2, 29 differences between them of over 0.2 eV (0.87 on average) were 58% off, and 86% had the right sign. So rev-vdW-DF2 missed our pass mark (0.2 eV and 25%, with differences under 50% off and 85% right in sign). RPBE met it. Trends between faces are barely tested. No measured case had a halogen, a precursor or a large ligand, or was on Mo or a silicide.", "A random 162 steps were searched again on PET-MAD alone, about three times as hard and from another seed. In rev-vdW-DF2 its top was over 0.1 eV lower (about 14% of a typical barrier) in 24, and that much higher in 11. Only 10 of the lower ones were converged saddles that lead to the products, and those were at most 0.5 eV lower.", "As a test of the program alone, VASP made r²SCAN+rVV10 single points on the same structures for 1099 steps of smaller fragments without spin. Its barriers differed from our DFT code's by a mean 0.004 eV (0.6% of their mean size), and by at most 0.03."], "outcome": "The top is a saddle that was converged on DFT's forces, with a negative curvature along its mode. DFT relaxations from its two sides gave the structures before and after it. Those could stop at 0.05 eV/Å, so either may be a shelf and no true minimum.", "top_above_the_reactants_eV": {"rev-vdW-DF2": 0.64, "r²SCAN+rVV10": 0.68, "optB88-vdW": 0.77, "RPBE": 0.9, "range": "0.26 eV, 35% of their mean size (0.13 eV without RPBE)"}, "top_above_the_free_molecule_eV": {"rev-vdW-DF2": -1.23, "r²SCAN+rVV10": -1.33, "optB88-vdW": -1.05, "RPBE": 0.04, "range": "1.37 eV, 150% of their mean size (0.28 eV without RPBE)", "signs": "differ, but only by RPBE's"}, "reaction_energy_eV": {"rev-vdW-DF2": -1.23, "r²SCAN+rVV10": -1.29, "optB88-vdW": -1.12, "RPBE": -0.87, "range": "0.42 eV, 37% of their mean size (0.17 eV without RPBE)", "signs": "agree"}, "rates": {"about": "By transition-state theory, at kT/h over the highest in free energy of the top and the two sides, with no tunnelling, diffusion or count of equivalent paths. Where two fragments meet, a constant is per site, and is to be multiplied by both coverages. The adsorbate's atoms vibrate harmonically on a rigid slab, with imaginary modes and those under 50 cm⁻¹ raised to that, which understates the entropy of what is loosely bound.", "°C": [200, 300, 400], "forward": {"rev-vdW-DF2_zero_point_change_to_the_top_eV": -0.14, "rev-vdW-DF2_prefactor_over_the_top_at_300_°C_per_s": "3.6e+12", "log10_rate_constant_per_s": {"rev-vdW-DF2": [7.2, 8.2, 8.9], "r²SCAN+rVV10": [6.7, 7.8, 8.5], "optB88-vdW": [5.8, 7.0, 7.9], "RPBE": [4.4, 5.8, 6.9], "range": [2.8, 2.4, 2.0], "range_without_RPBE": [1.4, 1.2, 1.0]}}, "backward": {"rev-vdW-DF2_zero_point_change_to_the_top_eV": -0.01, "rev-vdW-DF2_prefactor_over_the_top_at_300_°C_per_s": "1.3e+13", "log10_rate_constant_per_s": {"rev-vdW-DF2": [-6.7, -3.2, -0.7], "r²SCAN+rVV10": [-7.7, -4.1, -1.5], "optB88-vdW": [-6.8, -3.3, -0.8], "RPBE": [-5.7, -2.4, 0.0], "range": [2.0, 1.7, 1.5], "range_without_RPBE": [1.0, 0.9, 0.8]}}, "from_the_gas": {"about": "Of an ideal gas that is trapped at every collision, and then either leaves or takes this step, on 15 sites a nm².", "collisions_per_site_and_s_at_10_Pa": [12000.0, 11000.0, 10000.0], "log10_chance_per_collision": {"rev-vdW-DF2": [0.0, 0.0, 0.0], "r²SCAN+rVV10": [0.0, 0.0, 0.0], "optB88-vdW": [0.0, 0.0, 0.0], "RPBE": [-4.2, -4.3, -4.3], "range": [4.2, 4.3, 4.3], "range_without_RPBE": [0.0, 0.0, 0.0]}}}, "in_rev-vdW-DF2": {"apart": {"CH3CHCH2*": "C to 3 Ti; H to 1 Ti (×2); C to 1 Ti", "CH3CCH2*": "C to 1 Si and 2 Ti; H to 1 Ti (×2); C to 3 Ti; C to 1 Ti", "H*": "H to 3 Ti"}, "along_the_path": {"before": {"eV_against_the_top_on_the_structures_mesh": -0.02, "parting_C4–H5_Å": 1.21, "bonded": "C to 1 Si and 2 Ti; H to 1 Ti; C to 3 Ti; H to 2 Ti"}, "top": {"eV_against_the_top_on_the_structures_mesh": 0.0, "parting_C4–H5_Å": 1.35, "bonded": "C to 1 Si and 2 Ti; H to 1 Ti; C to 3 Ti; H to 2 Ti"}, "after": {"eV_against_the_top_on_the_structures_mesh": -0.58, "parting_C4–H5_Å": 2.55, "bonded": "C to 1 Si and 2 Ti; H to 1 Ti (×2); C to 3 Ti; H to 1 Si and 1 Ti; C to 1 Ti"}}, "at_the_top": {"bonds_to_the_slab_Å": {"C1–Si(s)": [2.18], "C1–Ti(s)": [2.31, 2.39], "H3–Ti(s)": [2.03], "C4–Ti(s)": [2.16, 2.25, 2.42], "H5–Ti(s)": [1.89, 1.95]}, "own_bonds_Å": {"C1–H2": 1.1, "C1–H3": 1.16, "C1–C4": 1.49, "C4–H5": 1.35, "C4–C6": 1.53, "C6–H7": 1.12, "C6–H8": 1.1, "C6–H9": 1.1}, "bader_charge_e": -1.31, "bader_charges_e": {"C1": -0.58, "H2": 0.06, "H3": -0.04, "C4": -0.61, "H5": -0.18, "C6": 0.01, "H7": -0.02, "H8": 0.02, "H9": 0.03}, "work_function_eV": {"clean": 4.54, "with_it": 4.11}, "d_band_centre_of_the_bonded_atoms_when_clean_eV": 0.95, "moment_of_the_cell_μB": {"clean": 2.07, "with_it": 3.06}, "largest_move_of_a_slab_atom_Å": 0.23, "wavenumbers_cm-1": "488i 131 171 230 256 288 348 449 512 632 844 912 963 984 1090 1107 1167 1368 1384 1437 1470 1511 2316 2800 2928 2953 2996", "structure_Å": "C1 0.00 0.00 1.48; H2 -0.58 0.19 2.41; H3 0.34 -1.09 1.66; C4 1.12 0.94 1.23; H5 2.20 0.19 0.90; C6 1.82 1.60 2.42; H7 2.67 2.25 2.11; H8 2.23 0.86 3.13; H9 1.12 2.27 2.94; Ti(s) 1.22 -1.04 -0.17; Ti(s) -0.35 1.71 -0.15; Si(s) -1.37 -0.62 -0.10; Ti(s) 2.65 1.71 -0.23"}}, "notes": ["No barrier was sought between the gas and its adsorbed state."], "doubts": ["Some of these results are doubtful; see the notes after them."], "notes_on_the_results": {"doubts": ["CH3CHCH2* has no spin in r²SCAN+rVV10, which would make the slab a stronger magnet. Its energy includes rev-vdW-DF2's change with spin less the clean slab's, of -0.03 eV.", "CH3CHCH2* had the program's warning on its electronic state: unconfirmed state.", "CH3CCH2* has no spin in r²SCAN+rVV10, which would make the slab a stronger magnet. Its energy includes rev-vdW-DF2's change with spin less the clean slab's, of -0.01 eV.", "CH3CCH2* had the program's warning on its electronic state: unconfirmed state.", "H* has no spin in r²SCAN+rVV10, which would make the slab a stronger magnet. Its energy includes rev-vdW-DF2's change with spin less the clean slab's, of -0.03 eV.", "H* had the program's warning on its electronic state: changed order, unconfirmed state.", "The top has no spin in r²SCAN+rVV10, which would make the slab a stronger magnet. Its energy includes rev-vdW-DF2's change with spin less the clean slab's, of -0.03 eV.", "The top had the program's warning on its electronic state: unconfirmed state."]}, "run_times": ["a search for a fragment's poses with the learned potential PET-MAD (99 atoms): 834 s on 16 vCPUs (Intel Xeon).", "a search for a step's saddles with the learned potential PET-MAD (99 atoms): 1,445 s on 16 vCPUs (AMD EPYC).", "rev-vdW-DF2 search for a saddle and its ends in our DFT code, with the learned potential PET-MAD choosing the steps (99 atoms): 3,186 s on 16 vCPUs (Intel Xeon).", "rev-vdW-DF2 relaxation of a slab in our DFT code (90 atoms): 360 s on 16 vCPUs (AMD EPYC).", "rev-vdW-DF2 single point on a slab in our DFT code, with a search for lower electronic states, 5 runs (90 to 99 atoms): 38 to 9,352 s each on 16 vCPUs (AMD EPYC, Intel Xeon).", "r²SCAN+rVV10 single point on a slab in our DFT code, with a search for lower electronic states, 2 runs (90 to 99 atoms): 207 to 334 s each on 16 vCPUs (AMD EPYC, Intel Xeon).", "optB88-vdW single point on a slab in our DFT code, with a search for lower electronic states, 2 runs (90 to 99 atoms): 889 to 3,270 s each on 16 vCPUs (AMD EPYC, Intel Xeon).", "RPBE single point on a slab in our DFT code, with a search for lower electronic states, 2 runs (90 to 99 atoms): 1,175 to 1,898 s each on 16 vCPUs (AMD EPYC, Intel Xeon).", "searches for saddles and their ends with a learned potential, and not DFT (99 atoms): 34 s on one shared H100.", "rev-vdW-DF2 force constants of an adsorbate by finite differences in our DFT code, 2 runs (99 atoms): 1,130 to 1,407 s each on 16 vCPUs (AMD EPYC, Intel Xeon)."]}